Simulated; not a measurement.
{"formula": "Sr3AlGe3", "space_group": "C2/m", "property": "plasma frequency and Fermi velocity", "method": {"name": "r²SCAN", "program": "The DFT code and BoltzTraP2 26.3.1", "known_error": "In our tests on 28 metals, its plasma frequencies missed the measured ones by 13% in the median and were mostly too high, most of all in the magnets Fe and FeSn, at 1.7 and 2.6 times the measured."}, "notes": ["BoltzTraP2 interpolated the bands from 1101 irreducible k-points. The sums over the Fermi surface are at 300 K, without spin–orbit coupling. The plasma frequency is Drude's, unscreened. All electrons are taken to have one mean free path λ, which isn't calculated. Correlations that make electrons heavier are left out."], "values": {"plasma_frequency_eV": 1.51, "rms_fermi_velocity_1e5_m_per_s": 3.25, "resistivity_times_mean_free_path_1e-16_ohm_m2": 74.2, "lowest_plasma_frequency_eV": 1.15, "highest_plasma_frequency_eV": 1.97, "resistivity_times_mean_free_path_along_best_axis_1e-16_ohm_m2": 45.4, "resistivity_times_mean_free_path_along_worst_axis_1e-16_ohm_m2": 123}, "structure": {"cell": {"a": 11.837, "b": 4.652, "c": 14.623, "beta": 110.03}, "sites": [["Sr", "4i", 0.0188, 0, 0.3844], ["Sr", "4i", 0.1027, 0, 0.9223], ["Sr", "4i", 0.2325, 0, 0.2261], ["Al", "4i", 0.2787, 0, 0.603], ["Ge", "4i", 0.3327, 0, 0.4473], ["Ge", "4i", 0.3999, 0, 0.9239], ["Ge", "4i", 0.4686, 0, 0.77]], "relaxed_in": "r²SCAN", "starting_structure": "a calculated one from the Alexandria database"}, "ground_state": {"method": "r²SCAN", "program": "dft", "energy_above_hull_meV_per_atom": 26, "magnetic_order": "none"}, "notes_on_the_results": {"notes": ["The plasma frequency is 1.97 eV along b, 1.26 at 3° from [101] and 1.15 at 10° from [10−1], with a root mean square of 1.51. On their own k-mesh, these sums have 0.22 states per eV and atom at the Fermi level.", "The resistivity times λ is 45.4 × 10⁻¹⁶ Ω m² along b, 96.9 at 16° from the normal to the bc plane and 123 at 16° from c, with a harmonic mean of 74.2."]}, "run_times": {"this_property": ["r²SCAN single point with band energies, 7 runs (14 atoms, 144 k-points): from 12 s (bands at 64 k-points) to 1.9 min (bands at 482 k-points) on 16 vCPUs (Intel Xeon), summing to 7.3 min.", "BoltzTraP2, band interpolation and Boltzmann transport, 4 runs (14 atoms): from 2 s (6 bands, 64 irreducible k-points) to 6 s (7 bands, 1,101 irreducible k-points) on 4 vCPUs (Intel Xeon), summing to 13 s.", "Together these used 2.0 vCPU-hours."]}}